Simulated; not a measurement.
{"film": "amorphous In–Ga–Zn oxide (In:Ga:Zn = 2:3:1)", "defect": "one H in an oxygen vacancy", "method": "Plane-wave PAW DFT in VASP 6.6.1, with the potentials In_d, Ga_d_GW, Zn, O and H, at 450 eV, in a periodic amorphous cell of about 72 metal atoms, made self-consistent at the one k-point (¼, ¼, ¼). Each run begins with a rough one in PBEsol, which in a charged cell gives a BRMIX warning, as it starts from neutral atoms. Every run is a single point at a structure that r²SCAN relaxed in our DFT code, in a cell that a learned potential had quenched. A defect's structure is a minimum from a search about one site. It needn't be the lowest there, nor its charge the stable one. The cell has one defect for about 100 O, and a uniform background cancels any charge. Its O are matched to the perfect film's by the least movement, which also names any vacant site, and a distance from the defect is from the nearest of that site and its H. r²SCAN and LAK are meta-GGAs, and HSE06 is a screened hybrid. A quadrupole coupling, as NMR sees it, is C_Q = eQV_zz/h, where V_zz is the largest principal value in size of the electric field gradient at the nucleus, with the atoms at rest and no spin. η is that tensor's asymmetry, from 0 to 1, and near 1 the sign of C_Q means little. Q is 2.85783 for ²H, −25.58 for ¹⁷O, 772 for ¹¹⁵In, 107 for ⁷¹Ga and 122 for ⁶⁷Zn, in mb (Pyykkö, Mol. Phys. 116, 1328, 2018), the last good to 8%. The cores are frozen, so their polarisation is left out. The atoms described are any H, any hydroxyl's O, the nearest metal to any H on metal and, where electrons are trapped, the nearby metal or pair of metals whose spheres gain most s electrons in r²SCAN. Beside an H, those must also match the metals that hold the electrons in our DFT code. If that leaves no O or no metal, the most changed one is added, which is that within 4 Å whose 1s level the defect moves most, up or down. In, Ga and Zn count as bonded to O within 2.65, 2.35 and 2.5 Å, and to H within 2.45, 2.2 and 2.25, and H to O within 1.3.", "film's_making": "The film is modelled by 8 cubic, periodic and stoichiometric cells of 174 atoms, with no surface and no hydrogen of their own. A learned potential cooled each from a melt, at 10 K/ps from 1,900 to 700 K, at no pressure. r²SCAN relaxed the cells to zero pressure, though a cube keeps a shear stress of about 1 GPa, and aged them: it put a vacancy (neutral, and +2) or a proton at each O, or a hydride beside each metal atom, relaxed, undid that and relaxed again, and kept any form that was over 0.04 eV lower with no O–O or metal–metal bond. A wider search can still find lower ones. A sputtered or ALD film isn't made so, and its structure may differ.", "known_errors": "Against PySCF's r²SCAN with all electrons in 11 small molecules, the gradients at In, Ga and Zn were on average 10 to 12% too small with the usual potentials, and 2 to 4% with semicore ones, which free the next s and p shells. With either they were about 4% too small at O, and 3% too large at H. In four cells of amorphous InGaZnO₄, semicore potentials raised In's by 10%, Ga's by 9% and Zn's by 4%. No value here is corrected for that. In five defects' cells with the usual potentials, a cutoff of 600 eV or four k-points moved an element's in r²SCAN by under 1% on average. No larger cell was tried, and no second code has repeated a film.", "lab_check": "Against seven measured couplings of Zn, Ga and O in crystalline oxides and hydroxides, r²SCAN's median miss was 20%, which misses our bar of 15%, LAK's 20% and HSE06's 18%. r²SCAN's were 20 to 26% too small at three Ga, 43% at the one Zn, and up to 17% too large at three O. With semicore potentials, which we tried afterwards, its median miss was 18%. We found none at In or H, or in a film.", "series": "Quadrupole couplings: single H atoms in oxygen vacancies in amorphous In–Ga–Zn oxide (In:Ga:Zn = 2:3:1)", "cell": {"name": "cell 5, site 122", "atoms_with_no_defect": "In24 Ga36 Zn12 O102", "side_Å": 12.95, "film's_density_g/cm³": 5.81}, "charge": "−1", "hydrogen_is": "H on metal", "metals_about_the_vacant_site_in_the_perfect_film": "InGa2", "atoms_within_4_Å_of_the_defect_or_described_below,_by_their_numbers_in_this_cell,_xyz_in_Å": "the vacant site: -5.25 -2.85 -0.52; H 173: 0.00 0.00 0.00; Ga 33: 0.45 -0.55 1.41; O 101: 6.28 -1.80 0.23; In 7: -4.69 -3.03 1.42; O 87: -6.09 -4.39 0.71; Zn 64: -5.34 -5.06 -0.99; Ga 34: 5.29 -3.31 -0.06; O 164: -2.06 1.27 -0.62; In 20: -1.15 1.86 1.21; O 171: 0.52 1.08 2.33; O 88: -3.26 -1.74 -1.91; O 114: 2.20 -1.18 0.95; O 122: 0.22 -2.59 -0.70; O 143: -6.31 -1.27 -2.43; O 166: -2.10 0.04 1.74; Ga 28: 1.87 -1.69 -1.08; O 130: -2.75 -2.63 0.63; O 152: 1.49 -0.28 -2.32; O 123: -5.00 -4.48 -2.84; In 22: -0.66 1.95 -2.10; Ga 38: 6.37 -0.21 -0.79; O 129: -4.61 -0.89 1.63; O 117: 5.32 -4.29 -1.68; O 76: -0.19 -2.09 2.18; O 112: -3.58 -5.39 -0.23; O 168: 0.08 3.07 -0.22; In 4: -3.10 -0.63 -0.10; Ga 26: -4.50 -0.84 -2.86; O 124: 2.86 1.47 -0.48; Ga 56: -2.26 -4.12 -0.33; In 16: 6.44 -3.15 -3.59; O 100: -4.79 0.41 -1.01; Zn 70: -3.28 -3.48 -3.16; Zn 60: 1.95 2.92 0.22; Ga 57: 0.20 -3.41 0.97; In 13: 6.27 -0.90 2.28; O 140: -6.05 -2.73 3.14; In 19: 3.57 0.70 1.37; Zn 61: -2.06 -2.03 2.64; O 95: -4.55 -2.13 -4.31; Ga 36: 0.44 -0.74 -3.84; O 157: 4.47 -3.68 1.56; O 99: -0.83 0.67 -3.79", "about_this_form": ["In r²SCAN this form's highest filled level lies over the conduction edge or within 0.3 eV of it, so in a larger cell the band may take its electrons.", "Its H is bonded as at charge +1, and metals nearby trap the two further electrons. Except in Ga-rich films with no In, such forms nearly always lie over their site's form at +1 in HSE06, even with the Fermi level at the conduction edge."], "nuclei": [{"nucleus": "²H of atom 173", "is": "an H on metal", "neighbours_(and_how_many_O_each_metal_has)": "Ga at 1.58 Å (3 O); nearest O at 2.50 and 2.62 Å", "C_Q_MHz": {"r²SCAN": 0.068, "LAK": 0.071, "HSE06": 0.069}, "η": {"r²SCAN": 0.18, "LAK": 0.19, "HSE06": 0.17}}, {"nucleus": "¹⁷O of atom 168", "is": "the most changed O within 4 Å", "neighbours_(and_how_many_O_each_metal_has)": "Ga at 1.89 Å (4 O), Zn at 1.93 Å (3 O), In at 2.24 Å (5 O), In at 2.32 Å (5 O)", "from_the_defect_Å": 3.08, "in_the_perfect_film": "Ga at 1.82 Å (4 O), Zn at 1.94 Å (4 O), In at 2.13 Å (5 O)", "moved_from_there_Å": 0.3, "in_the_perfect_film_in_r²SCAN": {"C_Q_MHz": -4.17, "η": 0.82}, "C_Q_MHz": {"r²SCAN": 2.7, "LAK": 2.56, "HSE06": 2.8}, "η": {"r²SCAN": 0.94, "LAK": 0.94, "HSE06": 0.97}}, {"nucleus": "⁷¹Ga of atom 33", "is": "the nearest metal to an H on metal", "neighbours": "O at 1.84, 1.86 and 1.93 Å; H at 1.58 Å; nearest metal In at 2.90 Å", "from_the_defect_Å": 1.58, "in_the_perfect_film": "O at 1.82, 1.85, 1.87 and 1.87 Å; nearest metal Ga at 2.92 Å", "moved_from_there_Å": 0.36, "in_the_perfect_film_in_r²SCAN": {"C_Q_MHz": 7.4, "η": 0.45}, "C_Q_MHz": {"r²SCAN": -20.7, "LAK": -20.8, "HSE06": -21.2}, "η": {"r²SCAN": 0.92, "LAK": 0.91, "HSE06": 0.92}}, {"nucleus": "¹¹⁵In of atom 19", "is": "a metal with a share of the trapped electrons", "neighbours": "O at 2.12, 2.23, 2.36 and 2.37 Å; nearest metal Zn at 2.66 Å", "from_the_defect_Å": 3.88, "in_the_perfect_film": "O at 2.12, 2.12, 2.12, 2.14, 2.19 and 2.32 Å; nearest metal Ga at 3.08 Å", "moved_from_there_Å": 1.64, "s_electrons_gained_in_r²SCAN": 0.24, "in_the_perfect_film_in_r²SCAN": {"C_Q_MHz": 200, "η": 0.65}, "C_Q_MHz": {"r²SCAN": -224, "LAK": -238, "HSE06": -242}, "η": {"r²SCAN": 0.63, "LAK": 0.61, "HSE06": 0.62}}], "other_atoms_within_4_Å": {"columns": "the atom (and its neighbours), its distance from the defect in Å, C_Q in MHz in the perfect film in r²SCAN, the same here in r²SCAN, LAK and HSE06, and η here in r²SCAN", "rows": ["O 101 (In2Ga2) 1.92 2.41 3.02 -2.79 3.25 0.97", "In 7 (6 O) 2.03 -257 -213 -210 -226 0.44", "O 87 (In2GaZn) 2.15 -2.12 3.50 3.31 3.63 0.27", "Zn 64 (4 O, was 5 O) 2.26 -10.6 17.1 17.4 17.2 0.72", "Ga 34 (5 O) 2.50 9.0 14.4 14.8 15.0 0.39", "O 164 (In4) 2.50 -1.45 2.13 2.17 2.12 0.66", "In 20 (5 O) 2.50 150 142 141 146 0.89", "O 171 (InGa2, was InGa2Zn) 2.62 2.92 4.04 3.82 4.25 0.17", "O 88 (InGaZn) 2.66 4.68 4.34 3.93 4.64 0.47", "O 114 (InGa3, was InGa2) 2.67 5.63 -2.39 -2.32 -2.46 0.60", "O 122 (Ga3, was InGa2) 2.69 5.82 4.48 4.16 4.67 0.03", "O 143 (InGa2Zn) 2.70 -1.00 1.77 1.70 1.89 0.68", "O 166 (In3Zn) 2.73 2.67 -2.01 -1.94 -2.04 0.36", "Ga 28 (5 O, was 4 O) 2.74 22.1 7.3 7.5 7.6 0.70", "O 130 (In2GaZn) 2.76 3.51 3.14 3.02 3.23 0.69", "O 152 (InGa2) 2.77 3.78 5.08 4.78 5.28 0.83", "O 123 (In2Zn2) 2.85 2.05 0.68 0.64 0.79 0.27", "In 22 (5 O) 2.94 -258 292 287 306 0.75", "Ga 38 (5 O) 2.97 19.4 11.3 11.2 11.6 0.66", "O 129 (In4, was In3Ga) 2.98 -2.05 3.59 3.39 3.77 0.52", "O 117 (InGa3) 3.02 1.99 -2.88 -2.81 -2.95 0.50", "O 76 (Ga2Zn) 3.03 5.30 4.77 4.55 4.89 0.19", "O 112 (InGaZn) 3.05 4.22 4.22 3.91 4.43 0.37", "In 4 (6 O) 3.12 225 226 222 238 0.47", "Ga 26 (5 O) 3.18 -14.1 17.1 17.2 17.6 0.95", "O 124 (In2Zn) 3.25 2.67 5.30 4.91 5.47 0.37", "Ga 56 (4 O) 3.25 10.8 -13.9 -13.9 -14.4 0.72", "In 16 (7 O, was 6 O) 3.33 263 203 200 213 0.59", "O 100 (In2Ga2) 3.33 -2.70 -3.26 -3.09 -3.40 0.92", "Zn 70 (5 O) 3.35 -8.9 -10.6 -10.8 -10.8 0.81", "Zn 60 (3 O, was 4 O) 3.52 37.4 55.9 56.9 56.2 0.21", "Ga 57 (4 O) 3.55 26.1 8.6 8.6 8.8 0.48", "In 13 (6 O) 3.70 -220 153 153 160 0.44", "O 140 (In3Zn) 3.75 -1.99 -2.63 -2.45 -2.74 0.56", "Zn 61 (5 O) 3.92 -21.5 -24.6 -24.9 -25.3 0.90", "O 95 (InGa2Zn) 3.92 -3.23 -3.08 -2.92 -3.14 0.51", "Ga 36 (4 O) 3.93 -9.0 12.5 12.5 12.9 0.63", "O 157 (InGa2) 3.93 4.90 5.30 5.01 5.49 0.14", "O 99 (InGa2) 3.94 5.60 5.53 5.08 5.80 0.73"]}, "run_times": ["r²SCAN ground state, with core levels and field gradients, in VASP, 2 runs (174 atoms): 558 to 768 s each on 16 vCPUs (Intel Xeon).", "LAK ground state, with core levels and field gradients, in VASP (174 atoms): 800 s on 16 vCPUs (AMD EPYC).", "HSE06 ground state, with core levels and field gradients, in VASP (174 atoms): 3,444 s on 16 vCPUs (AMD EPYC)."]}